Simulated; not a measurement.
{"formula": "Sc6Fe2Ga", "space_group": "Immm", "property": "Bader charges", "method": {"name": "r²SCAN, with Bader's analysis of the density", "program": "our DFT code", "known_error": "In our tests on over 100 crystals, our DFT code's and VASP's mean charges of an element differed by 0.01 e in the median, and by about 0.3 e at most, in perchlorates, where our DFT code's match a calculation with all the electrons."}, "notes": ["Sites are numbered by element in the order of the structure's list, and are given only where an element's atoms differ by 0.05 e or more.", "A Bader charge is not an oxidation state: in a salt it's usually smaller, and in an alloy it also counts how the atoms share the space.", "Our own script averages the atoms' charges, and gives any maximum of the density on a bond between two like atoms of a non-metal or metalloid to those atoms.", "Electrons between the atoms, as in an electride, count as an atom's unless the density has a maximum there.", "The remaining notes are on the crystal's structure and ground state.", "r²SCAN puts the magnetic metals Cr, Fe and Co too low in energy beside many of their compounds, so one that has been made can seem unstable, most of all where that element is among its competing phases.", "r²SCAN can give a metal moments that are too large, or that the real one lacks, and can choose the wrong order."], "structure": {"cell": {"a": 8.8, "b": 8.92, "c": 9.219}, "sites": [["Sc", "8l", 0, 0.2079, 0.1819], ["Sc", "8m", 0.2962, 0, 0.2403], ["Sc", "8n", 0.3168, 0.2782, 0], ["Fe", "4e", 0.1291, 0, 0], ["Fe", "4i", 0, 0, 0.3822], ["Ga", "2b", 0, 0.5, 0.5], ["Ga", "2d", 0.5, 0, 0.5]], "relaxed_in": "r²SCAN", "starting_structure": "a calculated one from the Alexandria database"}, "values": {"mean_charges_e": {"Sc": 1.14, "Fe": -2.2, "Ga": -2.44}, "charges_of_unlike_sites_e": {"Sc1": 1.18, "Sc2": 0.99, "Sc3": 1.25, "Fe1": -2.06, "Fe2": -2.34, "Ga1": -2.29, "Ga2": -2.59}, "mean_basin_volumes_Å3": {"Sc": 15.0, "Fe": 27.4, "Ga": 36.0}}, "ground_state": {"method": "r²SCAN", "program": "our DFT code", "energy_above_hull_meV_per_atom": 54, "magnetic_order": "ferromagnetic"}, "run_times": {"this_property": ["Our DFT code, r²SCAN single point with Bader charges (18 atoms, 256 k-points, spin-polarised): 2.4 min on 16 vCPUs (Intel Xeon)."]}}